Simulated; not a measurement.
{"material": "amorphous SiO₂/largely crystalline HfO₂ with an oxide layer of Sm, at 10.9×10¹⁴ cations/cm²", "family": "thinner and thicker dipole layers between amorphous silica and largely crystalline hafnia", "design": {"dopant": "Sm", "codopant": null, "share": 50, "cations": 12}, "added_cations_1e14_per_cm2": {"Sm": 10.88}, "method": "Learned potentials made this structure. NEP89 quenched the two films, and PET-MAD relaxed them, and then, with every mass set to 25 u, melted the middle of the stack at 5000 K, held it at 3200 K for 4.5 ps, cooled it to 1400 K in 9 ps and then to 100 K, and relaxed it. r²SCAN in our DFT code at 500 eV (PAW, Γ point, dipole correction) then relaxed it for up to 12 steps, towards 0.12 eV/Å. Atoms tagged 0 stayed where the potentials put them, and those tagged 2 moved as one body. The undoped stacks' and crystalline oxides' values were calculated beforehand in our DFT code, with the same PAW files. A threshold shift is the vacuum step of a blank, which is the same stack with a layer of HfO₂, less this stack's. The learned potential is poor for open 4f shells, so it melted Y in place of Sm, and only the DFT relaxation tells the two apart. There Sm is trivalent, with its 4f electrons held in the core, so their levels are left out of the gap. The blank's layer has as many cations as this one. What HSE06 adds to the blank is taken from a blank with eight. No cell was tested for whether bonds still join the silica to the hafnia.", "check_against_measurements": "At this dose the method failed its check. With La, Al and Y, mean shifts from the blank were 0.37 V off, where predicting no shift gives 0.29, though the three came out in the measured order. From the stack with no layer, which wasn't the check's zero, they were 0.20 V off. The measured values were interpolated or scaled from other doses, and the other elements and quantities are unchecked at this one. No measured shift was compared for Sm.", "limits": "There is no silicon channel, gate metal or fixed charge, and the layer was put at the interface by hand. The potentials have no explicit long-range electrostatics. PET-MAD's energies favour large dipoles more than r²SCAN's do, so it probably exaggerates differences between layers. The slab's free faces can set its gap. The melt's height is fixed by an assumed volume for each oxide, which the added thickness mostly repeats.", "note": "This is one small glass. Its step scatters from glass to glass by 0.6 to 1.2 V, depending on the layer, so only the mean of many is a prediction. A state's shares are as our DFT code divides it among the atoms, and another division would give other shares.", "caution": "Some of these results are doubtful; see the notes after them.", "zero_of_the_shifts": "The blank only adds HfO₂ to HfO₂, which should shift nothing, yet its vacuum step lies 0.41 ± 0.05 V from that of the stack with no layer, for an unknown cause. So the zero of these shifts is unsure by about that much, and those from the blank were mostly more negative than the measured ones.", "threshold_shift_of_all_cells_V": {"mean": -0.687, "standard_error": 0.083, "cells": 125, "mean_from_the_stack_with_no_layer": -0.275}, "r2SCAN": {"vacuum_step_hafnia_less_silica_eV": -1.434, "slab_gap_eV": 3.895, "highest_filled_state_shares": {"O": 0.95, "Si": 0.0, "Hf": 0.04, "Sm": 0.0}, "lowest_empty_state_shares": {"O": 0.43, "Si": 0.0, "Hf": 0.41, "Sm": 0.16}, "threshold_shift_V": -0.482, "largest_force_left_eV_per_angstrom": 0.472, "dopants": {"Sm": {"effective_coordination_number": 5.47, "oxygen_bond_angstrom": 2.351, "share_of_its_oxygens_on_Si": 0.43, "share_of_its_oxygens_on_Hf": 0.49}}, "Si_O_Si_bridges": 41, "oxygens_on_one_Si": 14, "O_O_bonds": 0}, "structure_from_the_learned_potentials": {"cell_angstrom": [10.5, 10.5, 31.0], "elements": "O Si Si Si O O O Si O O O Si Si O Si O Si Si Si O Si O O Si O O O Si Si O O O O O Si O O Si O O Si O O O O Si O O Si O O O O Si O Si O O O Si Si O O Si O O O O O O O O O O O O O O O Hf O O O Hf O O O Hf O O Hf O Hf O O O O Hf O O O Hf O O Hf O O Hf Hf Hf O O O Hf O Hf O O O O O Hf Hf Hf Hf O O O Hf Hf O O Hf O O O Hf Hf Hf O Hf O O O O O Sm O O O O O O O O O Sm O O Sm Sm O Sm Sm O Sm Sm Sm O Sm O Sm O Sm", "tags": "001111000001101110010001101001100011101001111100110101001111100011011110122121111112121212212111211222211221211221212212121221111222122211212221111111111111111111111111111111", "positions_angstrom": [[3.377, 3.662, 6.014], [4.443, 4.417, 6.997], [7.359, 6.82, 9.067], [3.778, 5.504, 11.761], [1.14, 5.926, 14.954], [7.346, 6.326, 10.588], [4.053, 10.207, 8.462], [3.452, 9.07, 7.459], [10.32, 10.194, 5.827], [0.429, 7.787, 7.11], [9.6, 4.135, 7.325], [1.948, 1.241, 14.156], [5.083, 0.297, 9.612], [0.727, 4.237, 5.37], [4.784, 7.47, 13.721], [5.265, 1.954, 9.588], [7.874, 9.537, 9.863], [1.226, 7.245, 8.459], [0.24, 4.218, 8.443], [5.873, 6.492, 14.407], [5.361, 7.169, 6.942], [0.87, 9.965, 8.282], [9.397, 2.346, 5.336], [2.149, 6.484, 13.844], [0.8, 1.129, 10.194], [4.699, 8.564, 6.555], [8.807, 3.24, 12.165], [9.644, 3.925, 5.738], [10.428, 0.563, 8.957], [10.368, 5.509, 11.6], [9.085, 0.065, 9.638], [4.219, 6.012, 6.875], [7.773, 5.666, 7.969], [6.551, 6.678, 5.95], [1.704, 1.917, 11.245], [5.514, 8.895, 13.541], [10.038, 3.705, 9.791], [0.819, 9.331, 6.782], [3.043, 5.215, 13.227], [2.749, 7.837, 8.297], [1.814, 3.294, 6.216], [8.275, 8.185, 9.023], [2.253, 1.052, 12.532], [1.643, 2.751, 14.561], [6.482, 2.198, 13.26], [1.077, 6.57, 11.212], [6.019, 4.172, 6.605], [0.948, 5.666, 8.555], [8.05, 1.81, 16.213], [6.536, 10.206, 9.238], [9.992, 1.498, 7.704], [7.671, 9.268, 11.436], [1.41, 1.772, 5.806], [4.278, 3.193, 9.898], [2.364, 9.515, 6.331], [7.235, 5.285, 6.46], [3.336, 0.644, 14.842], [2.912, 2.543, 10.424], [0.745, 7.614, 10.017], [10.077, 3.908, 11.397], [7.916, 2.894, 13.505], [4.112, 3.984, 8.522], [5.928, 7.349, 8.47], [10.37, 1.303, 6.122], [4.632, 4.298, 11.094], [0.863, 3.109, 11.93], [1.483, 3.366, 7.814], [7.918, 0.203, 16.634], [4.613, 10.482, 11.116], [2.502, 5.845, 10.809], [4.705, 6.815, 12.16], [8.346, 4.826, 5.343], [0.823, 8.997, 21.086], [3.395, 5.239, 23.846], [10.394, 10.488, 23.843], [8.619, 1.44, 21.97], [6.894, 7.766, 23.656], [7.065, 5.899, 19.551], [1.556, 3.801, 21.696], [2.173, 10.33, 20.815], [5.317, 6.627, 21.965], [0.147, 1.209, 19.95], [9.093, 8.56, 19.195], [10.395, 3.765, 25.232], [8.614, 6.366, 22.031], [8.643, 2.472, 25.603], [0.138, 9.872, 17.169], [1.645, 1.102, 24.126], [2.338, 4.249, 18.603], [5.144, 7.724, 25.612], [3.395, 3.764, 25.229], [4.122, 4.306, 16.56], [5.146, 1.101, 24.126], [5.899, 8.97, 19.149], [1.672, 6.462, 21.997], [5.413, 0.954, 21.899], [3.393, 2.513, 23.643], [9.61, 7.954, 21.151], [1.512, 1.247, 22.071], [1.648, 4.912, 25.663], [3.395, 10.486, 23.84], [8.645, 6.357, 24.143], [1.644, 2.471, 25.597], [1.803, 1.947, 17.11], [6.959, 5.426, 21.455], [8.645, 10.168, 25.66], [10.396, 5.241, 23.85], [6.225, 9.726, 20.972], [10.394, 9.021, 25.239], [1.668, 2.298, 18.998], [3.914, 9.145, 20.912], [5.145, 2.47, 25.598], [10.387, 2.517, 23.645], [2.167, 10.404, 16.652], [5.145, 4.91, 25.662], [1.438, 5.266, 20.246], [10.386, 7.768, 23.657], [8.642, 7.725, 25.618], [8.25, 3.802, 20.932], [6.893, 2.514, 23.643], [7.068, 0.72, 19.775], [8.644, 1.104, 24.129], [6.844, 2.31, 21.188], [5.147, 6.353, 24.14], [6.896, 3.764, 25.231], [0.126, 3.653, 19.71], [10.349, 6.44, 19.829], [9.04, 7.769, 16.61], [3.922, 8.453, 18.386], [3.395, 9.02, 25.235], [6.897, 5.24, 23.848], [1.646, 10.167, 25.657], [10.29, 2.513, 21.518], [5.144, 10.166, 25.658], [1.642, 7.725, 25.61], [8.647, 4.912, 25.664], [3.449, 7.186, 21.489], [3.552, 3.298, 21.705], [6.895, 9.019, 25.238], [10.392, 5.315, 17.193], [1.645, 6.354, 24.14], [6.896, 10.486, 23.843], [3.392, 7.764, 23.655], [3.277, 2.027, 20.197], [5.863, 3.046, 19.233], [8.899, 7.743, 13.973], [9.24, 5.972, 15.306], [1.38, 7.286, 12.648], [3.567, 5.106, 20.731], [4.199, 10.269, 17.372], [8.665, 1.879, 14.682], [2.716, 7.141, 19.524], [2.338, 8.398, 17.095], [7.891, 4.342, 14.282], [3.308, 7.504, 14.404], [7.94, 9.035, 21.464], [9.431, 9.5, 15.231], [8.908, 2.404, 17.481], [7.506, 5.426, 16.885], [5.7, 1.241, 18.006], [8.825, 4.434, 18.535], [5.568, 3.831, 21.784], [4.962, 0.482, 13.092], [7.206, 7.442, 17.998], [0.91, 0.119, 14.806], [4.578, 4.864, 18.624], [9.203, 0.186, 18.641], [6.013, 4.596, 15.497], [2.173, 0.031, 18.882], [1.93, 4.101, 16.189], [6.54, 2.415, 16.296], [7.331, 7.47, 12.408], [5.0, 6.935, 17.745], [0.327, 7.631, 17.925]]}, "structure_after_r2SCAN": {"cell_angstrom": [10.5, 10.5, 31.0], "elements": "O Si Si Si O O O Si O O O Si Si O Si O Si Si Si O Si O O Si O O O Si Si O O O O O Si O O Si O O Si O O O O Si O O Si O O O O Si O Si O O O Si Si O O Si O O O O O O O O O O O O O O O Hf O O O Hf O O O Hf O O Hf O Hf O O O O Hf O O O Hf O O Hf O O Hf Hf Hf O O O Hf O Hf O O O O O Hf Hf Hf Hf O O O Hf Hf O O Hf O O O Hf Hf Hf O Hf O O O O O Sm O O O O O O O O O Sm O O Sm Sm O Sm Sm O Sm Sm Sm O Sm O Sm O Sm", "tags": "001111000001101110010001101001100011101001111100110101001111100011011110122121111112121212212111211222211221211221212212121221111222122211212221111111111111111111111111111111", "positions_angstrom": [[3.377, 3.662, 6.014], [4.443, 4.417, 6.997], [7.258, 6.669, 9.146], [3.857, 5.294, 11.672], [1.517, 5.938, 14.992], [7.196, 5.94, 10.554], [4.053, 10.207, 8.462], [3.452, 9.07, 7.459], [10.32, 10.194, 5.827], [0.429, 7.787, 7.11], [9.6, 4.135, 7.325], [2.338, 0.967, 13.909], [5.155, 0.281, 9.512], [0.727, 4.237, 5.37], [5.19, 7.101, 13.52], [5.457, 1.911, 9.388], [7.833, 9.575, 9.946], [1.226, 7.245, 8.459], [0.24, 4.218, 8.443], [6.331, 6.058, 13.993], [5.361, 7.169, 6.942], [0.87, 9.965, 8.282], [9.397, 2.346, 5.336], [2.492, 6.41, 13.82], [0.706, 1.203, 10.187], [4.699, 8.564, 6.555], [9.332, 2.904, 12.161], [9.644, 3.925, 5.738], [10.428, 0.563, 8.957], [10.554, 5.441, 11.696], [9.107, -0.034, 9.6], [4.219, 6.012, 6.875], [7.773, 5.666, 7.969], [6.551, 6.678, 5.95], [1.869, 1.81, 11.083], [5.97, 8.491, 13.403], [10.077, 3.734, 9.808], [0.819, 9.331, 6.782], [3.189, 5.036, 13.176], [2.749, 7.837, 8.297], [1.814, 3.294, 6.216], [8.191, 8.019, 9.516], [2.242, 0.829, 12.295], [1.888, 2.43, 14.386], [6.92, 2.152, 13.237], [1.255, 6.52, 11.233], [6.019, 4.172, 6.605], [0.948, 5.666, 8.555], [8.477, 1.367, 16.111], [6.572, 10.105, 9.115], [9.992, 1.498, 7.704], [7.572, 9.572, 11.552], [1.41, 1.772, 5.806], [4.364, 3.032, 9.774], [2.364, 9.515, 6.331], [7.235, 5.285, 6.46], [3.817, 0.502, 14.441], [3.074, 2.157, 10.12], [0.817, 7.568, 10.066], [10.404, 3.831, 11.375], [8.477, 2.5, 13.482], [4.112, 3.984, 8.522], [5.928, 7.349, 8.47], [10.37, 1.303, 6.122], [4.63, 4.01, 11.077], [1.332, 3.199, 11.689], [1.483, 3.366, 7.814], [8.273, -0.203, 16.619], [4.738, 10.51, 11.026], [2.597, 5.723, 10.737], [4.808, 6.586, 11.984], [8.346, 4.826, 5.343], [1.136, 8.699, 20.863], [3.953, 4.889, 23.689], [10.952, 10.138, 23.686], [9.229, 1.071, 21.766], [7.452, 7.416, 23.498], [7.486, 5.598, 19.434], [2.104, 3.464, 21.523], [2.569, 9.921, 20.633], [5.832, 6.259, 21.828], [0.915, 0.82, 19.814], [9.531, 8.137, 18.985], [10.953, 3.415, 25.074], [9.139, 6.001, 21.896], [9.201, 2.121, 25.446], [0.644, 9.59, 17.024], [2.202, 0.751, 23.968], [2.765, 4.002, 18.406], [5.702, 7.373, 25.454], [3.953, 3.413, 25.071], [4.576, 3.888, 16.378], [5.704, 0.75, 23.968], [6.198, 8.898, 18.882], [2.2, 6.123, 21.85], [5.921, 0.645, 21.759], [3.951, 2.162, 23.485], [10.005, 7.55, 20.909], [2.173, 0.928, 21.902], [2.206, 4.561, 25.505], [3.952, 10.135, 23.682], [9.202, 6.007, 23.985], [2.202, 2.121, 25.439], [2.367, 1.593, 16.951], [7.475, 5.081, 21.33], [9.203, 9.818, 25.502], [10.953, 4.891, 23.693], [6.586, 9.405, 20.804], [10.951, 8.67, 25.081], [2.272, 2.045, 18.808], [4.371, 8.801, 20.858], [5.702, 2.12, 25.44], [10.945, 2.166, 23.487], [2.655, 10.087, 16.395], [5.703, 4.56, 25.504], [1.917, 4.942, 20.087], [10.943, 7.417, 23.499], [9.2, 7.374, 25.46], [8.792, 3.487, 20.871], [7.451, 2.164, 23.486], [7.579, 0.346, 19.709], [9.202, 0.754, 23.971], [7.417, 1.972, 21.02], [5.705, 6.002, 23.982], [7.454, 3.413, 25.073], [0.624, 3.261, 19.557], [10.796, 6.042, 19.693], [9.428, 7.512, 16.395], [4.264, 8.192, 18.184], [3.952, 8.669, 25.077], [7.454, 4.889, 23.69], [2.204, 9.816, 25.499], [10.887, 2.156, 21.358], [5.701, 9.816, 25.5], [2.2, 7.374, 25.452], [9.204, 4.562, 25.506], [3.967, 6.818, 21.321], [4.096, 2.969, 21.538], [7.453, 8.668, 25.08], [10.738, 4.958, 17.023], [2.203, 6.003, 23.982], [7.453, 10.136, 23.686], [3.95, 7.414, 23.497], [3.99, 1.901, 19.846], [6.755, 2.742, 19.068], [9.327, 7.554, 13.713], [9.633, 5.701, 15.1], [1.699, 7.222, 12.642], [4.068, 4.789, 20.543], [4.653, 9.864, 16.913], [9.044, 1.24, 14.528], [3.098, 6.88, 19.393], [2.773, 8.073, 16.842], [8.606, 3.807, 14.423], [3.791, 7.254, 14.338], [8.251, 8.544, 21.179], [9.882, 9.29, 15.021], [9.443, 1.979, 17.262], [7.726, 5.094, 16.714], [6.135, 0.754, 17.896], [9.132, 4.013, 18.394], [6.082, 3.481, 21.596], [5.668, 0.17, 12.93], [7.599, 7.192, 17.788], [1.453, -0.243, 14.631], [5.226, 4.507, 18.432], [9.73, -0.159, 18.603], [6.379, 4.072, 15.107], [2.902, -0.432, 18.719], [2.33, 3.851, 15.99], [6.996, 2.0, 16.167], [7.757, 7.385, 12.18], [5.365, 6.654, 17.652], [0.815, 7.204, 17.685]]}, "notes_on_the_results": {"known_limit": "Where our DFT code holds a lanthanide's 4f shell in the core, it uses pslibrary's PAW files with an added f projector. That projector was set by agreement with VASP, so a repeat in VASP isn't wholly independent. "}, "run_times": ["melt and quench of 2 cells with the learned potential PET-MAD, 64 runs (174 atoms): 2,109 to 6,602 s each on 4 vCPUs (AMD EPYC, Intel Xeon).", "r²SCAN relaxation in our DFT code, 126 runs (174 atoms): 210 to 1,578 s each on 16 vCPUs (AMD EPYC, Intel Xeon).", "HSE06 single point in our DFT code, 4 runs (174 atoms): 785 to 1,140 s each on 16 vCPUs (AMD EPYC, Intel Xeon)."]}